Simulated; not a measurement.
{"formula": "AgSiBO4", "space_group": "I-4", "property": "orbital make-up of the electronic states", "method": {"name": "r²SCAN, with Löwdin's projections of the states", "program": "our DFT code", "known_error": "In our tests on 61 crystals, our DFT code and VASP agreed within 0.05 eV on a centre and 1 point on a share nine times in ten, but another choice of orbitals often changes a share by 10 to 60% of itself, and typically moves a centre by 0.1 eV, or by 0.3 for an early metal's d and 0.7 for a metal's p."}, "notes": ["Our DFT code projects the states on free atoms' orbitals, made orthogonal by Löwdin's method, and our own script averages over energy, so counts and shares are approximate.", "A shell's centre is the mean energy of the middle 80% of its filled states, over all its element's atoms, and its marks are the means around their 10% and 90% points. Its count includes its share of the bonds, so a formally empty shell has one too.", "What a shell has below the lowest energy that is counted, as in the 2s bands of N, O and F, is left out, so its count can be short.", "Energies are from the valence-band top, and states are counted down to −12 eV. A shell may have gaps between its marks, so its centre is a mean and needn't be a level. Weight in a distant band can pull a mark far out, and the centre too.", "The shares of the highest filled and the lowest empty state are means over any states that are degenerate with them. Those within 0.3 eV can differ, since a flatter band nearby can outweigh that state.", "The remaining notes are on the crystal's structure and ground state.", "r²SCAN puts Cu's and Ag's filled d levels too high, so such a compound's gap is typically 0.8 to 1.5 eV too narrow, and can close."], "caution": "Some of these results are doubtful; see the notes after them.", "structure": {"cell": {"a": 4.757, "c": 6.935}, "sites": [["Ag", "2a", 0, 0, 0], ["Si", "2b", 0, 0, 0.5], ["B", "2c", 0, 0.5, 0.25], ["O", "8g", 0.1022, 0.2649, 0.3692]], "relaxed_in": "r²SCAN", "starting_structure": "a calculated one from the Alexandria database"}, "values": {"filled_shells": {"Ag 4d": {"electrons_per_atom": 9.9, "centre_eV": -1.22, "lower_mark_eV": -3.3, "upper_mark_eV": -0.3}, "Si 3p": {"electrons_per_atom": 1.0, "centre_eV": -6.13, "lower_mark_eV": -8.6, "upper_mark_eV": -2.9}, "B 2p": {"electrons_per_atom": 1.1, "centre_eV": -7.22, "lower_mark_eV": -8.8, "upper_mark_eV": -4.7}, "O 2p": {"electrons_per_atom": 5.1, "centre_eV": -4.34, "lower_mark_eV": -8.5, "upper_mark_eV": -1.5}}, "shares_within_0.3_eV_of_the_valence_band_top_percent": {"Ag 4d": 67, "O 2p": 30, "the rest": 2}, "shares_within_0.3_eV_of_the_conduction_band_bottom_percent": {"O 2p": 5, "the rest": 93}, "shares_of_the_highest_filled_state_percent": {"Ag 4d": 63, "O 2p": 35, "the rest": 1}, "shares_of_the_lowest_empty_state_percent": {"O 2p": 4, "the rest": 96}}, "ground_state": {"method": "r²SCAN", "program": "our DFT code", "energy_above_hull_meV_per_atom": 40, "magnetic_order": "none"}, "notes_on_the_results": {"notes": ["The rest of the states lies in shells that aren't named, such as most elements' outer s, or in no orbital, as between the atoms. At the conduction-band bottom it is so large that the named shells are a poor description. Most metals' empty p shells aren't projected on, so their neighbours' counts and shares take in part of that weight."]}, "run_times": {"this_property": ["Our DFT code, r²SCAN single point with density of states (7 atoms, 7×7×7 k-mesh, 16×16×16 k-mesh for the density of states): 14 s on 16 vCPUs (AMD EPYC)."]}}